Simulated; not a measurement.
{"formula": "C11H20Cl3NO3", "space_group": "P2_1", "property": "effective masses", "method": {"name": "r²SCAN+rVV10 without spin–orbit coupling or phonons, as the bare bands' conductivity masses, averaged over each edge's carriers at 300 K", "program": "The DFT code and BoltzTraP2 26.3.1"}, "notes": ["A carrier's mass is the harmonic mean over directions.", "The distance to the next band is the least at one k-point, among the states within 0.1 eV of the edge.", "A density-of-states mass gives the effective density of states at 300 K, and can lie under the conductivity mass where a band isn't parabolic.", "Values are capped at 50 mₑ. A heavier mass is only rough, and the interpolation's noise can make it far too light.", "Coordinates of k are in the reciprocal axes of the conventional cell.", "The remaining notes are on the crystal's structure and ground state.", "In a crystal of molecules, the gap in r²SCAN+rVV10 was typically 35 to 45% narrower than by G₀W₀ in our tests."], "values": {"electron_mass_mₑ": 41, "electron_masses_by_direction_mₑ": {"at 8° from [10−1]": 34, "along b": 47, "at 6° from [101]": 47}, "electron_density_of_states_mass_mₑ": 17, "effective_density_of_conduction_states_at_300_K_per_cm3": 1.8e+21, "conduction_bottom_at": "near k = (0.3, 0, −0.41)", "distance_to_the_next_conduction_band_eV": 0.0, "hole_mass_mₑ": 7.9, "hole_masses_by_direction_mₑ": {"along b": 2.7, "at 18° from a": "over 50", "at 18° from the normal to the ab plane": "over 50"}, "hole_density_of_states_mass_mₑ": 13, "effective_density_of_valence_states_at_300_K_per_cm3": 1.2e+21, "valence_top_at": "Γ", "distance_to_the_next_valence_band_eV": 0.0}, "structure": {"cell": {"a": 6.316, "b": 14.17, "c": 8.105, "beta": 95.5}, "sites": [["C", "2a", 0.006, 0, 0.4322], ["C", "2a", 0.0156, 0.5369, 0.0408], ["C", "2a", 0.038, 0.4637, 0.7452], ["C", "2a", 0.051, 0.132, 0.8921], ["C", "2a", 0.1277, 0.8709, 0.0309], ["C", "2a", 0.1316, 0.8931, 0.2145], ["C", "2a", 0.1506, 0.9614, 0.9322], ["C", "2a", 0.2371, 0.5128, 0.1212], ["C", "2a", 0.2612, 0.422, 0.7675], ["C", "2a", 0.4287, 0.2416, 0.4062], ["C", "2a", 0.4819, 0.6713, 0.7215], ["H", "2a", -0.0023, 0.9406, 0.5169], ["H", "2a", 0.0219, 0.3354, 0.0127], ["H", "2a", 0.0701, 0.6855, 0.0919], ["H", "2a", 0.0667, 0.1252, 0.7596], ["H", "2a", 0.1131, 0.5522, 0.5402], ["H", "2a", 0.1105, 0.8283, 0.2842], ["H", "2a", 0.1251, 0.0813, 0.1863], ["H", "2a", 0.1373, 0.5978, 0.831], ["H", "2a", 0.1415, 0.9455, 0.7997], ["H", "2a", 0.1636, 0.0321, 0.4527], ["H", "2a", 0.204, 0.1551, 0.9529], ["H", "2a", 0.2364, 0.5198, 0.2551], ["H", "2a", 0.2895, 0.9207, 0.256], ["H", "2a", 0.2885, 0.4415, 0.0961], ["H", "2a", 0.2788, 0.3754, 0.6626], ["H", "2a", 0.294, 0.3797, 0.8789], ["H", "2a", 0.3093, 0.9899, 0.9687], ["H", "2a", 0.2828, 0.7785, 0.9065], ["H", "2a", 0.3545, 0.5624, 0.0806], ["H", "2a", 0.3817, 0.4772, 0.7673], ["O", "2a", 0.3015, 0.8092, 0.0143], ["O", "2a", 0.2943, 0.6867, 0.7504], ["O", "2a", 0.3987, 0.1064, 0.2269], ["N", "2a", 0.0188, 0.5499, 0.8551], ["Cl", "2a", 0.1468, 0.2509, 0.3745], ["Cl", "2a", 0.4575, 0.8558, 0.6054], ["Cl", "2a", 0.4966, 0.6921, 0.3933]], "relaxed_in": "r²SCAN+rVV10", "starting_structure": "a measured one from the Crystallography Open Database"}, "ground_state": {"method": "r²SCAN+rVV10", "program": "dft", "energy_above_hull_meV_per_atom": 174, "magnetic_order": "none"}, "notes_on_the_results": {"notes": ["The valence band comes within 0.02 eV of its top at a point near k = (0.3, 0, −0.41) too.", "Holes, whose edge lies at Γ: 2.69 mₑ along b, 190 at 18° from a and over 270 at 18° from the normal to the ab plane, with a harmonic mean of 7.89. Their band comes within 0.02 eV of that edge at a point near k = (0.3, 0, −0.41), where the gap counts as direct. Their density-of-states mass, with all bands and valleys, is 13.3 mₑ. At the edge's own wavevector, the next band lies 0.12 eV lower. Among the states within 0.1 eV of the edge, that vertical distance falls to zero."], "on_the_method": {"known_error": "We have no test on crystals of molecules or on bands as narrow as its electrons' and holes', whose masses depend strongly on the functional, and whose real carriers often hop as small polarons."}}, "run_times": {"this_property": ["r²SCAN+rVV10 single point with band energies, 6 runs (76 atoms, 18 k-points): from 27 s (bands at 2 k-points) to 4.2 min (bands at 320 k-points) on 16 vCPUs (Intel Xeon), summing to 16 min.", "BoltzTraP2, band interpolation and Boltzmann transport (76 atoms, 8 bands, 408 irreducible k-points): 5 s on 4 vCPUs (AMD EPYC).", "Together these used 4.2 vCPU-hours."]}}